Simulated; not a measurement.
{"film": "amorphous Ga–Zn oxide (Ga:Zn = 1:2)", "defect": "an oxygen vacancy", "method": "Plane-wave PAW DFT in VASP 6.6.1, with the potentials In_d, Ga_d_GW, Zn, O and H, at 450 eV, in a periodic amorphous cell of about 72 metal atoms, made self-consistent at the one k-point (¼, ¼, ¼). Each run begins with a rough one in PBEsol, which in a charged cell gives a BRMIX warning, as it starts from neutral atoms. Every run is a single point at a structure that r²SCAN relaxed in our DFT code, in a cell that a learned potential had quenched. A defect's structure is a minimum from a search about one site. It needn't be the lowest there, nor its charge the stable one. The cell has one defect for about 100 O, and a uniform background cancels any charge. Its O are matched to the perfect film's by the least movement, which also names any vacant site, and a distance from the defect is from the nearest of that site and its H. r²SCAN and LAK are meta-GGAs, and HSE06 is a screened hybrid. A shift is a core electron's binding energy, as XPS sees it, less its element's mean in the perfect cell. An initial-state shift has no hole, and is that of the depth of r²SCAN's 1s level, for the metals too. A shift with the hole comes from the cost in total energy of taking an electron from one atom's O 1s, In 3d, Ga 2p or Zn 2p shell and out of the cell, while the valence electrons relax, without spin, and the atoms and the other core electrons are held. That cost less the 1s level's depth is set against its mean over eight O, or two atoms of that metal, drawn at random from the perfect cell, and the difference is added to the initial-state shift. A defect's cell is aligned with the perfect one on the levels of the half of the atoms that lie furthest from the defect. The atoms described are any hydroxyl's O, the nearest metal to any H on metal and, where electrons are trapped, the nearby metal or pair of metals whose spheres gain most s electrons in r²SCAN. Beside an H, those must also match the metals that hold the electrons in our DFT code. If that leaves no O or no metal, the most changed one is added, which is that within 4 Å whose 1s level the defect moves most, up or down. In, Ga and Zn count as bonded to O within 2.65, 2.35 and 2.5 Å, and to H within 2.45, 2.2 and 2.25, and H to O within 1.3.", "film's_making": "The film is modelled by 7 cubic, periodic and stoichiometric cells of 156 atoms, with no surface and no hydrogen of their own. A learned potential cooled each from a melt, at 30 K/ps from 1,900 to 700 K, at no pressure. Most compositions were cooled more slowly, but those like this one then tend to crystallise. 1 more of this film's cells was dropped for beginning to crystallise. r²SCAN relaxed the cells to zero pressure, though a cube keeps a shear stress of about 1 GPa, and aged them: it put a vacancy (neutral, and +2) or a proton at each O, or a hydride beside each metal atom, relaxed, undid that and relaxed again, and kept any form that was over 0.04 eV lower with no O–O or metal–metal bond. A wider search can still find lower ones. A sputtered or ALD film isn't made so, and its structure may differ.", "known_errors": "An initial-state shift can have the wrong sign beside a defect: in our first 450 or so defects, r²SCAN's hole added 0.4 to 1.0 eV at a hydroxyl, and took 0.3 to 1.0 eV from a metal with trapped electrons, 0.2 ± 0.1 from a hydride's metal and 0.1 ± 0.2 from an O beside a vacancy. Beside a charged defect that was alone, with no free carriers, the shifts would be roughly 0.2 eV higher for each positive charge and lower for each negative one, which can be 100% of them, and that isn't added. The few drawn atoms leave the zero of the shifts with a hole unsure by about 0.04 eV, or 8% of a shift of 0.5 eV. In five defects' cells, a cutoff of 600 eV or four k-points moved r²SCAN's shifts by at most 0.01 eV, or 2% of their mean size. Between gases, such shifts were within about 5% of those of PySCF with all electrons, though each metal had only two or three gases. No larger cell was tried, and no second code has repeated a film.", "lab_check": "Against hydroxyls' measured O 1s shifts in eight crystalline hydroxides and oxyhydroxides, r²SCAN's were 14% (0.16 eV) off on average, mostly too small, which passes our bar of 25%. LAK's and HSE06's were 12% off. In amorphous InGaZnO₄, ZnGa₂O₄ and ZnAl₂O₄, seven separations of O 1s from a metal's line, less the same in that metal's own oxide, were 92% (0.23 eV) off in r²SCAN, which misses that bar, though the sources themselves scatter by 0.1 to 0.3 eV. The shifts of metal–metal bonds in GaSe and InSe had the right sign and were 33% too small, but are too few for a test. No shift at a vacancy or a hydride was checked.", "series": "XPS shifts: oxygen vacancies in amorphous Ga–Zn oxide (Ga:Zn = 1:2)", "cell": {"name": "cell 5, site 126", "atoms_with_no_defect": "Ga24 Zn48 O84", "side_Å": 12.67, "film's_density_g/cm³": 5.14}, "charge": "+2", "metals_about_the_vacant_site_in_the_perfect_film": "GaZn2", "atoms_within_4_Å_of_the_defect_or_described_below,_by_their_numbers_in_this_cell,_xyz_in_Å": "the vacant site: 0.00 0.00 0.00; O 127: 0.15 1.01 -1.21; Zn 60: -0.74 1.76 0.45; Ga 8: 1.62 -0.07 -1.13; Zn 70: -0.12 -2.07 0.66; O 108: 1.67 -1.57 -0.01; O 146: -2.33 0.57 0.59; O 126: -1.69 -2.23 -0.63; O 118: -0.71 -1.76 2.49; O 77: -0.45 2.11 2.29; Ga 10: -1.15 1.88 -2.32; Zn 50: -2.17 -0.36 2.36; O 131: 3.14 0.84 -0.62; Zn 26: -3.20 -1.10 -0.02; Zn 62: -1.18 -2.20 -2.50; O 79: -1.54 3.10 -0.90; O 107: 2.15 -0.66 -2.84; O 89: -2.76 0.98 -2.31; Zn 51: -3.29 1.79 -0.60; Ga 7: 3.42 1.63 1.03", "about_this_form": ["A wider search in r²SCAN has since found a lower form at this site and charge.", "The film doesn't go back once this defect is undone, so its changes include a lasting rearrangement."], "atoms": [{"line": "O 1s of atom 108", "is": "the most changed O within 4 Å", "neighbours_(and_how_many_O_each_metal_has)": "Ga at 1.87 Å (4 O), Zn at 1.97 Å (4 O), Zn at 2.03 Å (4 O), Zn at 2.43 Å (5 O)", "from_the_defect_Å": 2.29, "in_the_perfect_film": "Zn at 1.93 Å (4 O), Ga at 2.00 Å (5 O), Zn at 2.01 Å (4 O), Zn at 2.04 Å (5 O)", "moved_from_there_Å": 0.39, "initial-state_shift_in_r²SCAN_eV": 0.28, "of_which_the_change_from_the_perfect_film_eV": 0.62, "shift_with_the_hole_eV": {"r²SCAN": 0.13, "LAK": 0.15, "HSE06": 0.14}}, {"line": "Ga 2p of atom 8", "is": "the most changed metal within 4 Å", "neighbours": "O at 1.83, 1.84, 1.87 and 1.89 Å; nearest metal Zn at 3.08 Å", "from_the_defect_Å": 1.97, "in_the_perfect_film": "O at 1.81, 1.86, 1.96, 2.00 and 2.08 Å; nearest metal Ga at 2.84 Å", "moved_from_there_Å": 0.12, "initial-state_shift_in_r²SCAN_eV": 0.26, "of_which_the_change_from_the_perfect_film_eV": 0.43, "shift_with_the_hole_eV": {"r²SCAN": 0.28, "LAK": 0.3, "HSE06": 0.33}}], "other_atoms_within_4_Å": {"columns": "the atom (and its neighbours), its distance from the defect in Å, its initial-state shift in r²SCAN, and the change in that from the perfect film, in eV", "rows": ["O 127 (Ga2Zn, was Ga3) 1.59 0.13 0.32", "Zn 60 (4 O) 1.97 -0.19 0.34", "Zn 70 (4 O) 2.17 -0.01 0.04", "O 146 (Zn4) 2.47 -0.69 0.11", "O 126 (Zn4) 2.86 0.08 0.09", "O 118 (Zn4) 3.13 0.32 -0.03", "O 77 (GaZn2) 3.15 -0.18 0.13", "Ga 10 (4 O) 3.21 0.01 0.21", "Zn 50 (4 O) 3.23 -0.58 -0.13", "O 131 (Ga2Zn) 3.31 0.21 0.14", "Zn 26 (4 O) 3.38 -0.79 -0.15", "Zn 62 (4 O) 3.54 0.12 0.14", "O 79 (GaZn3) 3.58 -0.17 -0.23", "O 107 (Ga3) 3.62 0.79 0.44", "O 89 (GaZn2) 3.73 -0.59 -0.10", "Zn 51 (4 O) 3.80 -0.23 0.03", "Ga 7 (4 O) 3.93 0.25 0.02"]}, "initial-state_shifts_in_r²SCAN_of_the_cell's_83_O": {"mean_change_from_the_perfect_film_of_the_10_within_4_Å_eV": 0.15, "greatest_eV": {"here": 1.19, "at_the_same_sites_in_the_perfect_film": 0.82}, "number_over_+0.8_eV": {"here": 2, "at_the_same_sites_in_the_perfect_film": 1}}, "rough_addition_to_the_shifts_beside_the_defect_if_it_were_alone,_with_no_background_or_free_carriers,_as_a_point_charge_in_the_film's_calculated_static_permittivity_eV": 0.5, "mean_seconds_for_one_hole_on_16_vCPUs,_with_the_last_two_starting_from_r²SCAN's_orbitals": {"the start in PBEsol": 215, "r²SCAN": 260, "LAK": 286, "HSE06": 2200}, "run_times": ["r²SCAN ground state, with core levels and field gradients, in VASP, 2 runs (155 to 156 atoms): 511 to 606 s each on 16 vCPUs (AMD EPYC).", "single points with a core hole in r²SCAN, then LAK, then HSE06, in VASP, 2 runs (155 atoms): 2,720 to 3,202 s each on 16 vCPUs (AMD EPYC).", "LAK ground state, with core levels and field gradients, in VASP (155 atoms): 541 s on 16 vCPUs (AMD EPYC).", "HSE06 ground state, with core levels and field gradients, in VASP (155 atoms): 2,703 s on 16 vCPUs (AMD EPYC)."]}